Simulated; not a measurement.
{"formula": "FeP3O9", "space_group": "P-1", "property": "electric field gradients and quadrupole couplings", "method": {"name": "r²SCAN+U (U = 2.5 eV on Fe)", "program": "dft", "known_error": "In our tests on 74 crystals, none a known magnet or with a U, 83 quadrupole couplings lay typically 10% from the measured ones, but small ones can be far off, and in four salts with nearly degenerate d orbitals Fe's Mössbauer splittings were mostly 1.6 to 3 times too large."}, "notes": ["The gradients are for atoms at rest. Vzz is the tensor's principal value of largest size. A coupling is the size of eQVzz/h, for the isotope's tabulated quadrupole moment Q (Stone, IAEA, INDC(NDS)-0833, 2021). A site's number counts its element's sites in the structure's order.", "The gradients are those of the magnetic state, whose order, uneven filling of the orbitals or slight distortion can give a site a gradient or an asymmetry that the structure's symmetry forbids. Where it makes a site's atoms differ, the largest is given. An NQR line leaves out the hyperfine field of that order, which would split it.", "The remaining notes are on the crystal's structure and ground state.", "In our tests on oxides, the gap in r²SCAN with a U missed measured ones by 0.5 eV on average, and was about as often too wide as too narrow.", "r²SCAN+U can choose the wrong magnetic order, or give one to a crystal that really has none."], "caution": "Some of these results are doubtful; see the notes after them.", "structure": {"cell": {"a": 6.573, "b": 6.822, "c": 7.269, "alpha": 102.44, "beta": 92.68, "gamma": 93.59}, "sites": [["Fe", "2i", 0.1585, 0.0991, 0.3584], ["P", "2i", 0.1422, 0.2109, 0.9488], ["P", "2i", 0.3326, 0.4475, 0.7051], ["P", "2i", 0.3353, 0.8889, 0.7037], ["O", "2i", 0.0525, 0.8534, 0.1706], ["O", "2i", 0.1265, 0.2497, 0.1576], ["O", "2i", 0.1689, 0.9202, 0.563], ["O", "2i", 0.1746, 0.3416, 0.5526], ["O", "2i", 0.2514, 0.4036, 0.902], ["O", "2i", 0.2878, 0.6818, 0.7547], ["O", "2i", 0.3023, 0.0409, 0.8977], ["O", "2i", 0.4488, 0.0769, 0.3393], ["O", "2i", 0.452, 0.5862, 0.3129]], "relaxed_in": "r²SCAN+U (U = 2.5 eV on Fe)", "starting_structure": "a calculated one from the Alexandria database"}, "values": {"sites": {"Fe": {"Vzz_1e21_V_per_m2": -5.93, "asymmetry": 0.39}, "P1": {"Vzz_1e21_V_per_m2": -5.89, "asymmetry": 0.97}, "P2": {"Vzz_1e21_V_per_m2": -8.71, "asymmetry": 0.36}, "P3": {"Vzz_1e21_V_per_m2": -5.31, "asymmetry": 0.38}, "O1": {"Vzz_1e21_V_per_m2": 9.63, "asymmetry": 0.31, "Vzz_axis": "towards a neighbouring P", "isotope": "17O", "quadrupole_coupling_size_MHz": 5.96, "highest_NQR_line_MHz": 1.75}, "O2": {"Vzz_1e21_V_per_m2": 9.99, "asymmetry": 0.22, "Vzz_axis": "along c (towards a neighbouring P)", "isotope": "17O", "quadrupole_coupling_size_MHz": 6.19, "highest_NQR_line_MHz": 1.84}, "O3": {"Vzz_1e21_V_per_m2": 9.34, "asymmetry": 0.72, "Vzz_axis": "towards a neighbouring P", "isotope": "17O", "quadrupole_coupling_size_MHz": 5.78, "highest_NQR_line_MHz": 1.6}, "O4": {"Vzz_1e21_V_per_m2": 9.74, "asymmetry": 0.29, "Vzz_axis": "at 12° to its shortest bond (to P)", "isotope": "17O", "quadrupole_coupling_size_MHz": 6.03, "highest_NQR_line_MHz": 1.78}, "O5": {"Vzz_1e21_V_per_m2": 13.7, "asymmetry": 0.43, "Vzz_axis": "at 23° to its shortest bond (to P)", "isotope": "17O", "quadrupole_coupling_size_MHz": 8.47, "highest_NQR_line_MHz": 2.46}, "O6": {"Vzz_1e21_V_per_m2": 14.8, "asymmetry": 0.23, "Vzz_axis": "along b", "isotope": "17O", "quadrupole_coupling_size_MHz": 9.14, "highest_NQR_line_MHz": 2.71}, "O7": {"Vzz_1e21_V_per_m2": 13.6, "asymmetry": 0.38, "Vzz_axis": "at 25° to its shortest bond (to P)", "isotope": "17O", "quadrupole_coupling_size_MHz": 8.4, "highest_NQR_line_MHz": 2.46}, "O8": {"Vzz_1e21_V_per_m2": 10.8, "asymmetry": 0.04, "Vzz_axis": "towards a neighbouring P", "isotope": "17O", "quadrupole_coupling_size_MHz": 6.71, "highest_NQR_line_MHz": 2.01}, "O9": {"Vzz_1e21_V_per_m2": 6.97, "asymmetry": 0.25, "Vzz_axis": "towards a neighbouring P", "isotope": "17O", "quadrupole_coupling_size_MHz": 4.32, "highest_NQR_line_MHz": 1.28}}}, "ground_state": {"method": "r²SCAN+U", "program": "dft", "energy_above_hull_meV_per_atom": 61, "magnetic_order": "antiferromagnetic"}, "notes_on_the_results": {"notes": ["By Löwdin's projections, O5's p orbital along the axis of Vzz holds 1.47 electrons, and the two across it 1.80 each on average; O6's p orbital along the axis of Vzz holds 1.48 electrons, and the two across it 1.82 each on average; O7's p orbital along the axis of Vzz holds 1.48 electrons, and the two across it 1.80 each on average. These counts move charge from anions to cations, so they compare only between sites with like neighbours, and to about 0.03 electron. In our tests such counts followed large changes of a gradient, but not always those of about 10%.", "Where the asymmetry is near 1, Vzz's sign and axis say little.", "The remaining notes are on the crystal's structure and ground state.", "The crystal lies 61 meV per atom above another structure of this formula, a measured one (COD 1520966) in space group Cc."]}, "run_times": {"this_property": ["r²SCAN+U single point with electric field gradients (52 atoms, 72 k-points, spin-polarised): 87 s on 16 vCPUs (Intel Xeon).", "r²SCAN+U single point (52 atoms, 72 k-points, spin-polarised): 3.2 min on 16 vCPUs (Intel Xeon).", "Together these used 75 vCPU-minutes."]}}